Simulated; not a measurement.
{"formula": "V2OF5", "space_group": "P1", "property": "electric field gradients and quadrupole couplings", "method": {"name": "r²SCAN+U (U = 1 eV on V)", "program": "dft", "known_error": "In our tests on 74 crystals, none a known magnet or with a U, 83 quadrupole couplings lay typically 10% from the measured ones, but small ones can be far off, and in four salts with nearly degenerate d orbitals Fe's Mössbauer splittings were mostly 1.6 to 3 times too large."}, "notes": ["The gradients are for atoms at rest. Vzz is the tensor's principal value of largest size. A coupling is the size of eQVzz/h, for the isotope's tabulated quadrupole moment Q (Stone, IAEA, INDC(NDS)-0833, 2021). A site's number counts its element's sites in the structure's order.", "The gradients are those of the magnetic state, whose order, uneven filling of the orbitals or slight distortion can give a site a gradient or an asymmetry that the structure's symmetry forbids. Where it makes a site's atoms differ, the largest is given. An NQR line leaves out the hyperfine field of that order, which would split it.", "The remaining notes are on the crystal's structure and ground state.", "In our tests on five chlorides and bromides, the gap in r²SCAN with a U was up to 1.5 eV too narrow. We have tested no fluoride, whose gap may be several eV too narrow.", "r²SCAN+U can choose the wrong magnetic order, or give one to a crystal that really has none."], "caution": "Some of these results are doubtful; see the notes after them.", "structure": {"cell": {"a": 5.151, "b": 5.321, "c": 16.986, "alpha": 83.08, "beta": 81.5, "gamma": 61.22}, "sites": [["V", "1a", 0, 0, 0], ["V", "1a", 0.1114, 0.1419, 0.63], ["V", "1a", 0.2193, 0.2715, 0.2427], ["V", "1a", 0.3537, 0.3537, 0.8837], ["V", "1a", 0.4925, 0.4984, 0.4985], ["V", "1a", 0.6267, 0.6241, 0.1262], ["V", "1a", 0.7459, 0.7313, 0.7496], ["V", "1a", 0.8544, 0.9085, 0.3784], ["O", "1a", 0.013, 0.4084, 0.6873], ["O", "1a", 0.2131, 0.211, 0.9571], ["O", "1a", 0.7569, 0.1825, 0.4317], ["O", "1a", 1.0063, 0.4194, 0.1696], ["F", "1a", 0.0405, 0.0267, 0.2846], ["F", "1a", 0.2036, 0.8226, 0.5635], ["F", "1a", 0.2191, 0.835, 0.0894], ["F", "1a", 0.2504, 0.6696, 0.4122], ["F", "1a", 0.2744, 0.2897, 0.5371], ["F", "1a", 0.2874, 0.6847, 0.939], ["F", "1a", 0.4649, 0.4623, 0.2143], ["F", "1a", 0.4491, 0.0762, 0.8085], ["F", "1a", 0.4872, 0.0698, 0.33], ["F", "1a", 0.5104, 0.8973, 0.6612], ["F", "1a", 0.5207, 0.5406, 0.7937], ["F", "1a", 0.5345, 0.946, 0.1842], ["F", "1a", 0.7047, 0.7086, 0.4618], ["F", "1a", 0.7044, 0.3105, 0.0631], ["F", "1a", 0.7264, 0.325, 0.5864], ["F", "1a", 0.7605, 0.1621, 0.9119], ["F", "1a", 0.7712, 0.7846, 0.0354], ["F", "1a", 0.9715, 0.5541, 0.3177], ["F", "1a", 0.9637, 0.9351, 0.7107], ["F", "1a", 0.9751, 0.597, 0.8393]], "relaxed_in": "r²SCAN+U (U = 1 eV on V)", "starting_structure": "a calculated one from the Materials Project"}, "values": {"sites": {"V1": {"Vzz_1e21_V_per_m2": -10.7, "asymmetry": 0.12, "Vzz_axis": "along its bonds to F and O", "isotope": "51V", "quadrupole_coupling_size_MHz": 13.5, "highest_NQR_line_MHz": 2.89}, "V2": {"Vzz_1e21_V_per_m2": -1.92, "asymmetry": 0.4, "Vzz_axis": "towards a neighbouring O", "isotope": "51V", "quadrupole_coupling_size_MHz": 2.41, "highest_NQR_line_MHz": 0.508}, "V3": {"Vzz_1e21_V_per_m2": -0.63, "asymmetry": 0.87, "Vzz_axis": "at 77° to its shortest bond (to O)", "isotope": "51V", "quadrupole_coupling_size_MHz": 0.79, "highest_NQR_line_MHz": 0.156}, "V4": {"Vzz_1e21_V_per_m2": -1.11, "asymmetry": 0.87, "Vzz_axis": "at 82° to its shortest bond (to O)", "isotope": "51V", "quadrupole_coupling_size_MHz": 1.39, "highest_NQR_line_MHz": 0.273}, "V5": {"Vzz_1e21_V_per_m2": -11.1, "asymmetry": 0.08, "Vzz_axis": "along its bonds to F and O", "isotope": "51V", "quadrupole_coupling_size_MHz": 13.9, "highest_NQR_line_MHz": 2.98}, "V6": {"Vzz_1e21_V_per_m2": -10.6, "asymmetry": 0.14, "Vzz_axis": "along its bonds to F and O", "isotope": "51V", "quadrupole_coupling_size_MHz": 13.3, "highest_NQR_line_MHz": 2.85}, "V7": {"Vzz_1e21_V_per_m2": -11.1, "asymmetry": 0.14, "Vzz_axis": "along its bonds to F and O", "isotope": "51V", "quadrupole_coupling_size_MHz": 14.0, "highest_NQR_line_MHz": 2.99}, "V8": {"Vzz_1e21_V_per_m2": -0.86, "asymmetry": 0.85, "Vzz_axis": "at 82° to its shortest bond (to O)", "isotope": "51V", "quadrupole_coupling_size_MHz": 1.08, "highest_NQR_line_MHz": 0.213}, "O1": {"Vzz_1e21_V_per_m2": -0.59, "asymmetry": 0.39, "isotope": "17O", "quadrupole_coupling_size_MHz": 0.368, "highest_NQR_line_MHz": 0.107}, "O2": {"Vzz_1e21_V_per_m2": -0.84, "asymmetry": 0.76, "isotope": "17O", "quadrupole_coupling_size_MHz": 0.519, "highest_NQR_line_MHz": 0.143}, "O3": {"Vzz_1e21_V_per_m2": -0.56, "asymmetry": 0.63, "isotope": "17O", "quadrupole_coupling_size_MHz": 0.344, "highest_NQR_line_MHz": 0.097}, "O4": {"Vzz_1e21_V_per_m2": -0.79, "asymmetry": 0.72, "isotope": "17O", "quadrupole_coupling_size_MHz": 0.489, "highest_NQR_line_MHz": 0.136}, "F1": {"Vzz_1e21_V_per_m2": 11.9, "asymmetry": 0.28}, "F2": {"Vzz_1e21_V_per_m2": 9.61, "asymmetry": 0.08}, "F3": {"Vzz_1e21_V_per_m2": 9.91, "asymmetry": 0.35}, "F4": {"Vzz_1e21_V_per_m2": 10.9, "asymmetry": 0.14}, "F5": {"Vzz_1e21_V_per_m2": 11.0, "asymmetry": 0.28}, "F6": {"Vzz_1e21_V_per_m2": 10.6, "asymmetry": 0.16}, "F7": {"Vzz_1e21_V_per_m2": 10.7, "asymmetry": 0.3}, "F8": {"Vzz_1e21_V_per_m2": 11.4, "asymmetry": 0.07}, "F9": {"Vzz_1e21_V_per_m2": 10.9, "asymmetry": 0.05}, "F10": {"Vzz_1e21_V_per_m2": 10.8, "asymmetry": 0.14}, "F11": {"Vzz_1e21_V_per_m2": 9.89, "asymmetry": 0.42}, "F12": {"Vzz_1e21_V_per_m2": 10.8, "asymmetry": 0.21}, "F13": {"Vzz_1e21_V_per_m2": 11.4, "asymmetry": 0.31}, "F14": {"Vzz_1e21_V_per_m2": 9.86, "asymmetry": 0.04}, "F15": {"Vzz_1e21_V_per_m2": 11.2, "asymmetry": 0.25}, "F16": {"Vzz_1e21_V_per_m2": 10.7, "asymmetry": 0.31}, "F17": {"Vzz_1e21_V_per_m2": 9.86, "asymmetry": 0.32}, "F18": {"Vzz_1e21_V_per_m2": 11.0, "asymmetry": 0.02}, "F19": {"Vzz_1e21_V_per_m2": 11.7, "asymmetry": 0.32}, "F20": {"Vzz_1e21_V_per_m2": 11.1, "asymmetry": 0.11}}}, "ground_state": {"method": "r²SCAN+U", "program": "dft", "energy_above_hull_meV_per_atom": 0, "magnetic_order": "ferromagnetic", "kind_of_order_is_decided_in_this_method": false}, "notes_on_the_results": {"notes": ["By Löwdin's projections, V1's d orbitals hold 3.06 electrons, and dxy + dx²−y² − (dxz + dyz)/2 − dz² is −0.74, with z along the axis of Vzz; V5's d orbitals hold 3.06 electrons, and dxy + dx²−y² − (dxz + dyz)/2 − dz² is −0.72, with z along the axis of Vzz; V7's d orbitals hold 3.05 electrons, and dxy + dx²−y² − (dxz + dyz)/2 − dz² is −0.75, with z along the axis of Vzz. These counts move charge from anions to cations, so they compare only between sites with like neighbours, and to about 0.03 electron. A positive imbalance makes Vzz more positive, but uneven p orbitals, which aren't counted, often outweigh it.", "Where the asymmetry is near 1, Vzz's sign and axis say little.", "The remaining notes are on the crystal's structure and ground state.", "The magnetic order is undecided, since the lowest states are too close to rank with confidence.", "The electrons with a U may settle in several states, and this is the lowest that a search found in this cell."]}, "run_times": {"this_property": ["r²SCAN+U single point with electric field gradients (32 atoms, 112 k-points, spin-polarised): 3.9 min on 16 vCPUs (Intel Xeon).", "r²SCAN+U single point (32 atoms, 112 k-points, spin-polarised): 5.3 min on 16 vCPUs (Intel Xeon).", "Together these used 2.4 vCPU-hours."]}}